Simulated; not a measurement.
{"formula": "Ca2LaAu2", "space_group": "Pmmn", "property": "Bader charges", "method": {"name": "r²SCAN, with Bader's analysis of the density", "program": "our DFT code", "known_error": "In our tests on over 100 crystals, our DFT code's and VASP's mean charges of an element differed by 0.01 e in the median, and by about 0.3 e at most, in perchlorates, where our DFT code's match a calculation with all the electrons."}, "notes": ["Sites are numbered by element in the order of the structure's list, and are given only where an element's atoms differ by 0.05 e or more.", "A Bader charge is not an oxidation state: in a salt it's usually smaller, and in an alloy it also counts how the atoms share the space.", "Our own script averages the atoms' charges, and gives any maximum of the density on a bond between two like atoms of a non-metal or metalloid to those atoms.", "Electrons between the atoms, as in an electride, count as an atom's unless the density has a maximum there.", "The values leave out spin–orbit coupling."], "values": {"mean_charges_e": {"Ca": 1.31, "La": 1.37, "Au": -1.99}, "charges_of_unlike_sites_e": {"Au1": -2.33, "Au2": -1.65}, "mean_basin_volumes_Å3": {"Ca": 16.9, "La": 25.9, "Au": 43.1}}, "structure": {"origin_choice": 2, "cell": {"a": 5.092, "b": 5.206, "c": 11.003}, "sites": [["Ca", "2a", 0.25, 0.25, 0.0048], ["Ca", "2a", 0.25, 0.25, 0.3304], ["La", "2a", 0.25, 0.25, 0.6649], ["Au", "2b", 0.25, 0.75, 0.1634], ["Au", "2b", 0.25, 0.75, 0.5097]], "relaxed_in": "r²SCAN", "starting_structure": "a calculated one from the Alexandria database"}, "ground_state": {"method": "r²SCAN", "program": "our DFT code", "energy_above_hull_meV_per_atom": 64, "magnetic_order": "none"}, "run_times": {"this_property": ["Our DFT code, r²SCAN single point with Bader charges (10 atoms, 294 k-points): 74 s on 4 vCPUs (Intel Xeon)."]}}